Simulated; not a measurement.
{"formula": "C32H36Al2Cl2CrN2S2", "space_group": "P-1", "property": "effective masses", "method": {"name": "r²SCAN+rVV10 without spin–orbit coupling or phonons, as the bare bands' conductivity masses, averaged over each edge's carriers at 300 K", "program": "The DFT code and BoltzTraP2 26.3.1"}, "notes": ["A carrier's mass is the harmonic mean over directions.", "The distance to the next band is the least at one k-point, among the states within 0.1 eV of the edge.", "A density-of-states mass is that of one band with both spins which would hold as many carriers.", "The moments are held in their order, which a real crystal may have lost at 300 K. Another order, even of nearly the same energy, can halve or double a heavy mass.", "Values are capped at 50 mₑ. A heavier mass is only rough, and the interpolation's noise can make it far too light.", "Coordinates of k are in the reciprocal axes of the conventional cell.", "The remaining notes are on the crystal's structure and ground state.", "Without a U, the gap in r²SCAN+rVV10 of a compound with moments on an open d shell can be several times too narrow.", "r²SCAN+rVV10 can choose the wrong magnetic order, or give one to a crystal that really has none."], "caution": "Some of these results are doubtful; see the notes after them.", "structure": {"cell": {"a": 9.159, "b": 9.781, "c": 9.785, "alpha": 106.31, "beta": 94.19, "gamma": 107.3}, "sites": [["N", "2i", 0.0276, 0.2168, 0.1442], ["H", "2i", 0.0346, 0.1662, 0.558], ["H", "2i", 0.1354, 0.3721, 0.8015], ["H", "2i", 0.15, 0.3293, 0.5295], ["H", "2i", 0.1889, 0.8902, 0.1004], ["H", "2i", 0.1958, 0.0198, 0.4103], ["H", "2i", 0.2651, 0.7191, 0.6569], ["H", "2i", 0.2815, 0.8493, 0.5636], ["H", "2i", 0.2838, 0.1431, 0.0776], ["H", "2i", 0.3213, 0.1948, 0.4087], ["H", "2i", 0.3011, 0.1574, 0.5738], ["H", "2i", 0.3331, 0.5012, 0.025], ["H", "2i", 0.3559, 0.7606, 0.1744], ["H", "2i", 0.3903, 0.9346, 0.8913], ["H", "2i", 0.4, 0.0652, 0.7977], ["H", "2i", 0.408, 0.6603, 0.4168], ["H", "2i", 0.3805, 0.4407, 0.6545], ["H", "2i", 0.4461, 0.6999, 0.8262], ["H", "2i", 0.5119, 0.9445, 0.7604], ["Cr", "1a", 0, 0, 0], ["Al", "2i", 0.0535, 0.8411, 0.6886], ["C", "2i", 0.0543, 0.5599, 0.8244], ["C", "2i", 0.0672, 0.7066, 0.9066], ["C", "2i", 0.1038, 0.206, 0.4809], ["C", "2i", 0.1486, 0.4859, 0.8671], ["C", "2i", 0.1768, 0.777, 0.0329], ["C", "2i", 0.1888, 0.3104, 0.193], ["C", "2i", 0.2273, 0.4576, 0.2879], ["C", "2i", 0.2373, 0.1414, 0.4679], ["C", "2i", 0.2587, 0.5584, 0.9924], ["C", "2i", 0.2638, 0.8338, 0.6689], ["C", "2i", 0.272, 0.7037, 0.0755], ["C", "2i", 0.3087, 0.256, 0.1528], ["C", "2i", 0.3815, 0.5469, 0.3429], ["C", "2i", 0.3986, 0.9502, 0.7852], ["C", "2i", 0.4629, 0.3447, 0.2073], ["C", "2i", 0.4995, 0.4899, 0.3028], ["S", "2i", 0.077, 0.5275, 0.3398], ["Cl", "2i", 0.0945, 0.0922, 0.8143]], "relaxed_in": "r²SCAN+rVV10", "starting_structure": "a measured one from the Crystallography Open Database"}, "values": {"electron_mass_mₑ": 42, "electron_masses_by_direction_mₑ": {"at 13° from [01−1]": 21, "at 13° from [011]": 41, "normal to the bc plane": "over 50"}, "electron_density_of_states_mass_mₑ": 7.7, "effective_density_of_conduction_states_at_300_K_per_cm3": 5.4e+20, "conduction_bottom_at": "zone-boundary point k = (0, 0, 0.5)", "distance_to_the_next_conduction_band_of_its_spin_eV": 0.81, "distance_to_the_conduction_bottom_of_the_other_spin_eV": 0.73, "hole_mass_mₑ": 12, "hole_masses_by_direction_mₑ": {"at 16° from [10−1]": 7.6, "at 8° from [101]": 10, "at 17° from the normal to the ac plane": 39}, "hole_density_of_states_mass_mₑ": 6.4, "effective_density_of_valence_states_at_300_K_per_cm3": 4e+20, "valence_top_at": "zone-boundary point k = (0, 0.5, 0)", "distance_to_the_next_valence_band_of_its_spin_eV": 0.1, "distance_to_the_valence_top_of_the_other_spin_eV": 0.02}, "ground_state": {"method": "r²SCAN+rVV10", "program": "dft", "energy_above_hull_meV_per_atom": 220, "magnetic_order": "ferromagnetic", "kind_of_order_is_decided_in_this_method": false}, "notes_on_the_results": {"notes": ["Electrons, whose edge lies at the zone-boundary point k = (0, 0, 0.5): 21.4 mₑ at 13° from [01−1], 40.8 at 13° from [011] and 1200 normal to the bc plane, with a harmonic mean of 41.6. Their density-of-states mass, that of one band with both spins which would hold as many carriers as all their valleys do, is 7.70 mₑ. At the edge's own wavevector, the next band of its spin lies 0.99 eV higher. Among the states within 0.1 eV of the edge, that vertical distance falls to about 0.81 eV. The other spin's edge lies about 0.73 eV higher.", "The remaining notes are on the crystal's structure and ground state.", "Its volume ends 6% smaller than in the measured structure from which it began. The calculation leaves out thermal and zero-point expansion.", "The magnetic order is undecided, since the lowest states are too close to rank with confidence. The spins lie 9.2 Å or more apart and hardly couple, so they would be paramagnetic at all but the lowest temperatures."], "on_the_method": {"known_error": "We have no test on magnets or on crystals of molecules or on bands as narrow as its electrons' and holes', whose masses depend strongly on the functional, and whose real carriers often hop as small polarons."}}, "run_times": {"this_property": ["r²SCAN+rVV10 single point with band energies, 4 runs (77 atoms, 60 k-points, spin-polarised): from 2.4 min (bands at 50 k-points) to 7.8 min (bands at 320 k-points) on 16 vCPUs, summing to 18 min.", "BoltzTraP2, band interpolation and Boltzmann transport (77 atoms, 7 bands, 293 irreducible k-points): 4 s on 4 vCPUs (AMD EPYC).", "Together these used 4.8 vCPU-hours."]}}